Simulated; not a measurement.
{"material": "amorphous Sb₄₁Se₅₉", "nominal_atomic_percent": {"Sb": 41.0, "Se": 59.0}, "how_its_cells_were_made": "A learned potential (a NEP) cooled 6 melts of about 100 atoms (starting temperature 1200 K) at 0.7 to 2.1 K/ps, under 0.3 GPa, and another, PET-MAD, annealed them. VASP, in r²SCAN+rVV10 without spin, then relaxed each glass's atoms and volume at 0 K. The melts were cooled under a load, which was chosen to bring six trial glasses near their measured densities. So fast a quench leaves more disorder than a real glass has, and the composition may really crystallise or unmix.", "remarks": ["Some of these results are doubtful; see the notes after them."], "cell": "Number 1 of 5. One cell's values scatter about the glass's.", "atoms_in_the_cell": {"Sb": 40, "Se": 58}, "structure": {"method": "A learned potential's quench, last relaxed in r²SCAN+rVV10 by our DFT code.", "cubic_cell_side_angstrom": 14.297, "positions_angstrom": {"Sb": [[11.44, 6.36, 1.78], [0.12, 0.35, 12.03], [12.8, 11.36, 4.18], [1.28, 0.95, 4.19], [3.49, 13.15, 7.32], [6.68, 14.17, 0.31], [8.03, 4.33, 10.58], [9.06, 7.28, 12.87], [0.82, 12.2, 0.83], [6.02, 1.93, 3.91], [14.17, 13.53, 8.1], [9.38, 3.54, 3.32], [4.62, 10.48, 1.08], [10.46, 0.38, 11.17], [12.93, 7.67, 5.21], [12.23, 3.83, 11.81], [4.58, 6.45, 10.08], [1.91, 6.74, 11.33], [3.74, 6.7, 0.76], [1.79, 8.94, 3.18], [3.05, 4.7, 4.14], [9.27, 13.35, 3.71], [4.84, 0.79, 11.1], [10.76, 10.69, 11.96], [3.75, 2.57, 0.51], [8.59, 7.56, 5.58], [12.67, 1.5, 4.83], [7.14, 7.35, 1.99], [7.06, 10.84, 11.84], [1.08, 6.4, 7.58], [12.01, 1.38, 0.55], [2.59, 10.78, 11.18], [10.31, 3.88, 7.2], [8.99, 13.28, 8.01], [13.55, 9.77, 9.53], [5.82, 11.77, 4.42], [13.42, 8.42, 13.44], [6.39, 9.96, 7.99], [6.12, 4.7, 7.02], [2.8, 3.1, 8.94]], "Se": [[10.32, 2.67, 13.19], [12.15, 13.72, 6.35], [12.73, 3.11, 6.85], [8.65, 1.2, 9.23], [4.99, 8.98, 10.47], [1.78, 9.12, 9.29], [2.6, 2.21, 11.36], [1.39, 1.34, 7.52], [6.66, 5.99, 4.75], [11.01, 11.93, 2.39], [4.69, 0.47, 2.08], [0.62, 4.91, 9.96], [9.02, 9.24, 10.68], [2.14, 13.7, 13.51], [7.35, 8.97, 14.19], [6.52, 14.15, 5.46], [5.1, 8.88, 3.13], [4.03, 2.54, 5.46], [5.23, 12.6, 13.15], [12.6, 7.87, 11.02], [2.98, 5.08, 13.21], [12.98, 5.89, 14.04], [0.86, 4.68, 5.65], [1.03, 8.73, 5.7], [5.14, 4.26, 1.84], [2.66, 13.06, 9.78], [14.16, 2.4, 13.68], [7.46, 12.03, 2.3], [7.69, 6.06, 8.6], [7.78, 10.79, 5.78], [1.24, 12.36, 6.22], [10.41, 5.67, 5.21], [9.19, 5.59, 0.77], [1.56, 6.45, 2.21], [12.8, 6.96, 7.71], [5.37, 2.22, 8.96], [4.16, 6.41, 7.44], [11.43, 9.73, 5.75], [1.59, 3.09, 2.59], [12.35, 13.49, 13.27], [6.79, 12.23, 9.32], [11.94, 3.82, 2.61], [10.98, 12.5, 9.54], [13.62, 9.47, 2.42], [11.07, 9.24, 14.27], [5.99, 2.17, 13.11], [8.95, 12.3, 12.94], [9.09, 1.12, 2.07], [12.38, 1.75, 10.08], [2.73, 9.12, 14.14], [14.27, 11.19, 11.63], [10.36, 5.42, 10.65], [14.03, 14.0, 2.44], [2.82, 11.91, 2.49], [6.9, 5.85, 12.33], [9.08, 8.54, 3.23], [4.13, 10.59, 6.91], [9.18, 2.2, 5.58]]}}, "density": {"method": "The volume that VASP's r²SCAN+rVV10 gave after the learned potential's quench.", "known_error": "It was about 4% under the measured density in 32 chalcogenide glasses and films.", "g_per_cm3": 5.37}, "thermal_conductivity": {"method": "Calculated by the harmonic theory of Allen and Feldman, in r²SCAN+rVV10 without spin, by our plane-wave PAW DFT code. That relaxed the cell's atoms again at its volume, to 0.003 eV/Å, and found its force constants by perturbation theory, at 300 eV and Γ. They were interpolated to 4×4×4 wavevectors, with the long-ranged forces of the Born charges. A mode's diffusivity sums its couplings to the others by the heat flux, and we gave that sum's delta function a Gaussian's standard deviation of 0.34 meV, which is four spacings of the lower half of the modes. The modes have Bose–Einstein statistics, and the structure is frozen at every temperature. Anharmonicity, the long free paths of sound waves, any electrons' heat and a film's interfaces are left out.", "known_error": "It usually reads low, and it failed its check on changes. For about 35 chalcogenide glasses and films at room temperature, it gave a median of about 0.75 of the measured value, and 0.6 to 1.15 for eight in ten. Most bulk selenides read about 0.7, as did Ge₂Sb₂Te₅, the best-measured film, while one laboratory's films and two Te-rich glasses mostly read high. It followed the changes among bulk Ge–Ga–Se glasses, but among like tellurides it did worse than assuming none. Other temperatures are unchecked, and many such glasses soften or crystallise below 600 K.", "at_300_k_w_per_m_k": 0.211, "along_x_y_and_z_at_300_k_w_per_m_k": [0.189, 0.231, 0.212], "by_temperature_w_per_m_k": {"100 K": 0.184, "150 K": 0.2, "200 K": 0.206, "250 K": 0.209, "300 K": 0.211, "400 K": 0.213, "500 K": 0.214, "600 K": 0.214}}, "dielectric_response": {"method": "Perturbation theory in r²SCAN+rVV10 by our DFT code, on one shifted k-point, with the ions' part from the harmonic modes at Γ. One soft mode can dominate that part in a cell.", "known_error": "These weren't checked against measurements, and defect levels in a quenched cell's gap can inflate them. In 99 chalcogenide cells the electronic constant was a median 6% above that of a method in VASP, and the static one 9%. In this cell, the program warned that the k-points may be too few for this response.", "electronic_dielectric_constant": 12.3, "static_dielectric_constant": 33.2, "mean_born_charges_e": {"Sb": 3.53, "Se": -2.43}}, "notes_on_the_results": {"remarks": ["1 of the 6 melts showed Bragg peaks at first, and ended amorphous only when cooled again, faster.", "1 of the 6 melts ended with crystallites or stacked layers, and is left out."]}, "run_times": ["r²SCAN+rVV10 relaxation, perturbation theory with a field and Allen–Feldman sums in our DFT code (98 atoms): 752 s on 16 vCPUs (AMD EPYC)."]}